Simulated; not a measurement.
{"formula": "Ni2P", "space_group": "P-62m", "property": "Raman spectrum", "method": {"name": "harmonic modes at Γ, from force constants by perturbation theory in r²SCAN", "program": "The DFT code, with our own scripts for the modes and their symmetries", "known_error": "In our tests on 8 metals, half of 23 measured Raman lines were met within 2.1%, but three were 13 to 15% off."}, "notes": ["Only a few kinds of bond are examined in naming a mode's motion, so it may also stretch others.", "The lines' areas aren't calculated.", "The k-points can move a metal's low modes far: in our tests a denser mesh raised one by half in one metal, and made a large imaginary one real in another.", "The remaining notes are on the crystal's structure and ground state.", "A real form can lie above another if it is made at high pressure or temperature. DFT can also misrank two forms, as r²SCAN puts rutile above anatase, and hcp Co above bcc."], "caution": "Some of these results are doubtful; see the notes after them.", "values": {"lines_allowed_by_symmetry": 10, "strongest_line_cm-1": null, "strongest_line_percent_of_area": null, "strongest_line_efficiency_1e-9_per_cm_per_sr": null, "total_efficiency_1e-9_per_cm_per_sr": null, "lines": [{"frequency_cm-1": 105, "symmetry": "E′", "kinetic_energy_and_motion": "Ni 97%"}, {"frequency_cm-1": 148, "symmetry": "A1′", "kinetic_energy_and_motion": "Ni 100%"}, {"frequency_cm-1": 150, "symmetry": "E″", "kinetic_energy_and_motion": "Ni 100%"}, {"frequency_cm-1": 180, "symmetry": "E″", "kinetic_energy_and_motion": "Ni 100%"}, {"frequency_cm-1": 181, "symmetry": "E′", "kinetic_energy_and_motion": "Ni 79%, P 21%"}, {"frequency_cm-1": 206, "symmetry": "E′", "kinetic_energy_and_motion": "Ni 94%"}, {"frequency_cm-1": 285, "symmetry": "A1′", "kinetic_energy_and_motion": "Ni 100%"}, {"frequency_cm-1": 345, "symmetry": "E′", "kinetic_energy_and_motion": "P 81%, Ni 19%; stretches Ni–P"}, {"frequency_cm-1": 377, "symmetry": "E′", "kinetic_energy_and_motion": "P 88%; stretches Ni–P"}, {"frequency_cm-1": 409, "symmetry": "E′", "kinetic_energy_and_motion": "P 81%, Ni 19%; stretches Ni–P"}], "optical_modes_by_where_symmetry_allows_them": {"Raman": "2A1′ + 2E″", "infrared": "3A2″", "Raman and infrared": "6E′", "neither Raman nor infrared": "A1″ + 2A2′"}}, "structure": {"cell": {"a": 5.809, "c": 3.353}, "sites": [["Ni", "3f", 0.4009, 0, 0], ["Ni", "3g", 0.7412, 0, 0.5], ["P", "1a", 0, 0, 0], ["P", "2d", "1/3", "2/3", 0.5]], "relaxed_in": "r²SCAN", "starting_structure": "a measured one from the Crystallography Open Database"}, "ground_state": {"method": "r²SCAN", "program": "dft", "energy_above_hull_meV_per_atom": 33, "magnetic_order": "none"}, "notes_on_the_results": {"notes": ["In r²SCAN the crystal has no gap, so any laser would be in resonance.", "A separate calculation of its harmonic spectrum, by frozen waves, found no imaginary mode at its own wavevectors.", "The remaining notes are on the crystal's structure and ground state.", "The crystal lies 33 meV per atom above another structure of this formula, one from Alexandria in space group Fm-3m."]}, "run_times": {"this_property": ["r²SCAN DFPT Γ-point phonons with their ground state (9 atoms, 1,215 k-points): 23 min on 16 vCPUs (AMD EPYC)."]}}